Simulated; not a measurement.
{"formula": "SmRuSi", "space_group": "P4/nmm", "property": "surface energy and work function", "of": {"face": "(0 0 1)", "termination": "Sm, with Si at 0.95 Å beneath it as cut"}, "method": {"name": "r²SCAN on a slab", "program": "our DFT code", "known_error": "In our r²SCAN tests, work functions were 0.2 eV too low on average and up to 0.7 (37 faces of 16 crystals), and five elements' mean surface energies within 21% of measurement; compounds' are untested."}, "notes": ["The surface stress is rough: in our test on one face of a metal, it went from 0.8 to 1.9 N/m with the mesh and the thickness.", "The cut breaks 22.5 Sm–Sm (3.85 Å) and 11.2 Sm–Si (3.39 Å) bonds per nm², for the two new faces together.", "The slab is bare and stoichiometric. A learned potential (PET-OMat) chose its cut and starting positions, from which r²SCAN relaxed it. A reconstruction may have been missed, and no other thickness was tried.", "The remaining notes are on the crystal's structure and ground state.", "Sm is calculated as trivalent, with its 4f electrons held in the core, so their moment and levels are left out. Its PAW file is pslibrary's, regenerated with an added f projector that was set by agreement with VASP."], "caution": "The crystal's structure or ground state is in some doubt; see the notes after the results.", "structure": {"origin_choice": 2, "cell": {"a": 4.217, "c": 6.736}, "sites": [["Sm", "2c", 0.25, 0.25, 0.3189], ["Ru", "2a", 0.75, 0.25, 0], ["Si", "2c", 0.25, 0.25, 0.8216]], "relaxed_in": "r²SCAN", "starting_structure": "a measured one from the Crystallography Open Database", "slab": {"atoms": 12, "thickness_A": 13.5, "surface_cell": {"a": 4.22, "b": 4.22, "gamma": 90.0}}}, "values": {"surface_energy_J_per_m2": 0.63, "work_function_eV": 2.58, "tensile_surface_stress_averaged_over_directions_N_per_m": 0.9, "outer_atoms_move_out_from_slab_middle_A": {"Sm": -0.07}}, "ground_state": {"method": "r²SCAN", "program": "our DFT code", "energy_above_hull_meV_per_atom": 0, "magnetic_order_without_4f_moments": "none"}, "notes_on_the_results": {"notes": ["The remaining notes are on the crystal's structure and ground state.", "Learned potentials relaxed some other structures of this formula and put them higher, and DFT didn't calculate them, so one may still be lower."]}, "run_times": {"this_property": ["The learned potential PET-OMat, first guess at the structure, which DFT may not use (6 atoms): 9 s on 4 vCPUs (AMD EPYC).", "The learned potential PET-OMat, screening and relaxations of candidate slabs, 2 runs (at most 112 atoms): 36 s (1 face) and 87 s (12 faces) on 16 vCPUs (AMD EPYC).", "Our DFT code, r²SCAN relaxation in a fixed cell, 2 runs (cell with vacuum): 9 s (12 atoms, 81 k-points, 4 steps) and 71 s (36 atoms, 27 k-points, 8 steps) on 16 vCPUs (AMD EPYC).", "Our DFT code, r²SCAN single point, 3 runs: from 21 s (6 atoms, 1,690 k-points) to 39 s (6 atoms, 1,716 k-points) on 4 vCPUs (AMD EPYC), summing to 85 s.", "Our DFT code, r²SCAN single point (36 atoms, 52 k-points, cell with vacuum): 67 s on 16 vCPUs (AMD EPYC).", "Together these used 78 vCPU-minutes.", "These runs were for 2 cuts of its faces together."]}}